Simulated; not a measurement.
{"formula": "NaZr2TiF11", "space_group": "C2/m", "property": "relaxed structure and formation energy", "method": {"name": "r²SCAN+U (U = 1.4 eV on Ti)", "program": "dft", "known_error": "On oxides and halides with a U in our tests, it missed measured formation enthalpies by 0.03 eV per atom and volumes by 1% on average. Its competing phases and elements may have used any of our builds. Put on one zero, their energies agreed within 0.13 meV per atom in nine of ten, but about one magnetic run in fifty ended in another state."}, "notes": ["The hull is built from a list of measured and predicted phases of these elements, in the same method. Most of those were relaxed by a learned potential and then loosely by DFT, which in a few left the potential's cell as it was.", "The energies of the metals with a U, and of O₂, F₂ and Cl₂, each have a shift that is fitted to measured formation enthalpies.", "In our tests on fluorides of Cr and Co, the method favoured the metal's higher valence by about 0.2 eV per metal atom, which bears on the energy above the hull.", "A label such as F1 counts that element's sites, in the structure's order.", "Our list of phases has no other structure of this formula, so none was compared.", "In our tests on five chlorides and bromides, the gap in r²SCAN with a U was up to 1.5 eV too narrow. We have tested no fluoride, whose gap may be several eV too narrow.", "r²SCAN+U can choose the wrong magnetic order, or give one to a crystal that really has none."], "caution": "Some of these results are doubtful; see the notes after them.", "values": {"formation_energy_eV_per_atom": -3.798, "energy_above_hull_meV_per_atom": 12, "band_gap_eV": 1.12, "gap_is_direct": false, "least_direct_gap_eV": 1.14, "density_g_per_cm3": 3.46, "volume_Å3_per_atom": 14.77, "magnetic_order": "ferromagnetic", "kind_of_order_is_decided_in_this_method": false, "net_moment_μB_per_formula_unit": 2.0, "dimensions_of_bonding": 3, "is_polar": false, "nearest_neighbours_Å": {"Zr–F": 1.96, "Ti–F": 2.1, "Na–F": 2.21}, "neighbours": {"Na": "8 F (2 at 2.21, 2 at 2.25 and 4 at 2.74 Å) [distorted NaF₈ hexagonal bipyramid]", "Zr": "7 F at 1.96 to 2.15 Å [ZrF₇ pentagonal bipyramid]", "Ti": "6 F (2 at 2.10 and 4 at 2.14 Å) [TiF₆ octahedron, angles 83 to 97°]", "F1": "2 Zr at 2.11 Å (180° apart)", "F2": "2 Zr at 2.15 Å and 1 Na at 2.25 Å", "F3": "1 Zr at 2.03 Å and 1 Ti at 2.10 Å (Zr–F–Ti 175°)", "F4": "1 Zr at 1.96 Å and 1 Na at 2.21 Å", "F5": "1 Zr at 2.05 Å, 1 Ti at 2.14 Å (Zr–F–Ti 146°) and 1 Na at 2.74 Å"}, "shortest_distances_of_other_pairs_Å": {"Zr–Zr": 3.63, "Na–Zr": 3.86, "Na–Ti": 3.93}, "lowest_mixture_of_other_formulas": [{"formula": "Na7Zr6F31", "space_group": "R3", "share_of_atoms": 0.419, "formation_energy_eV_per_atom": -3.789, "structure_is_from": "the Materials Project"}, {"formula": "ZrF4", "space_group": "P2_1/c", "share_of_atoms": 0.381, "formation_energy_eV_per_atom": -4.062, "structure_is_from": "the Materials Project"}, {"formula": "TiF2", "space_group": "Fm-3m", "share_of_atoms": 0.2, "formation_energy_eV_per_atom": -3.371, "structure_is_from": "the Materials Project"}], "energy_above_that_mixture_meV_per_atom": 12}, "structure": {"cell": {"a": 9.239, "b": 6.81, "c": 7.855, "beta": 116.3}, "sites": [["Na", "2a", 0, 0, 0], ["Zr", "4i", 0.4984, 0, 0.7679], ["Ti", "2c", 0, 0, 0.5], ["F", "2d", 0, 0.5, 0.5], ["F", "4g", 0, 0.3304, 0], ["F", "4i", 0.2531, 0, 0.6478], ["F", "4i", 0.2652, 0, 0.1075], ["F", "8j", 0.0122, 0.2087, 0.3037]], "relaxed_in": "r²SCAN+U (U = 1.4 eV on Ti)", "before_relaxation": {"source": "a calculated one from the Materials Project", "space_group": "C2/m", "cell": {"a": 9.285, "b": 6.881, "c": 7.932, "beta": 116.1}, "sites": [["Na", "2a", 0, 0, 0], ["Zr", "4i", 0.4957, 0, 0.7654], ["Ti", "2c", 0, 0, 0.5], ["F", "2d", 0, 0.5, 0.5], ["F", "4g", 0, 0.3293, 0], ["F", "4i", 0.2442, 0, 0.6413], ["F", "4i", 0.2657, 0, 0.1108], ["F", "8j", 0.0144, 0.2052, 0.3099]]}}, "notes_on_the_results": {"notes": ["A learned potential took the relaxation's first steps, and DFT finished it. Its relaxation looked for no distortion of lower symmetry, except any that an order of spins or orbitals brings. A separate calculation of its harmonic phonons, in the same method, gave an imaginary mode. That may mean that the crystal would distort at 0 K, but in a metal or a magnet it can also be only an error of that calculation. These values are for the structure as given.", "Another state ties with parallel spins, which are shown by convention.", "The lowest orders that were compared lie within 1 meV per magnetic atom of each other, so in this method the crystal would order only below about 10 K, if at all, unless other pairs of spins couple more strongly.", "Through its 8 F, Na shares edges with 4 Zr and 2 Ti, and corners with 2 Zr. Through its 7 F, Zr shares edges with 2 Na and 1 Zr, and corners with 1 Na, 1 Zr and 3 Ti. Through its 6 F, Ti shares edges with 2 Na, and corners with 6 Zr.", "The formation energy is relative to bcc Na, ω-Zr (not its usual form), Ti's fitted energy and F₂'s fitted energy.", "The relaxed crystal is itself among the listed phases, one from the Materials Project, and the Materials Project or the COD lists a sample in its space group.", "The magnetic order is undecided, since the lowest states are too close to rank with confidence.", "The gap depends on the order: in r²SCAN+U and on the same k-points, another state, with opposed spins and no net moment, has a gap that is 0.08 eV wider.", "Occupations of the d shells' natural orbitals, out of 1 for each spin, with U = 1.4 eV on Ti: Ti, majority 0.99, 0.95, 0.10 × 2, 0.04 and minority 0.09 × 2, 0.03 × 3.", "The electrons with a U may settle in several states, and this is the lowest that a search found in this cell.", "The band gap is indirect, from the zone-boundary point k = (1, 0, −0.5) to a point near k = (0.63, 0, 0.01). Both edges of the gap belong to the majority spin. The least direct gap within one spin lies at a point near k = (0.67, 0, 0). Here k is in the reciprocal axes of the conventional cell."]}, "run_times": {"relaxation_and_ground_state": ["r²SCAN+U single point, 9 runs (15 atoms): from 7 s (30 k-points, spin-polarised, light settings) to 17 s (48 k-points, spin-polarised) on 4 vCPUs (AMD EPYC), summing to 1.8 min.", "r²SCAN+U single point, 8 runs (spin-polarised): from 9 s (30 atoms, 24 k-points, light settings) to 50 s (30 atoms, 96 k-points) on 16 vCPUs (AMD EPYC), summing to 2.5 min.", "r²SCAN+U search for the lowest filling of the orbitals, 2 runs (15 atoms, 12 k-points, spin-polarised, light settings): 5 to 97 s each on 4 vCPUs (AMD EPYC).", "r²SCAN+U relaxation (15 atoms, 100 k-points, spin-polarised, 7 steps): 18 s on 16 vCPUs (AMD EPYC).", "r²SCAN+U single point with band energies, 2 runs (15 atoms, 192 k-points, spin-polarised): 12 s (bands at 50 k-points) and 23 s (bands at 109 k-points) on 16 vCPUs (AMD EPYC).", "Together these used 67 vCPU-minutes."]}}